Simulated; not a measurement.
{"formula": "NaBaScSi2O7", "space_group": "P2_1/m", "property": "band gap under pressure", "method": {"name": "r²SCAN, from cells of slightly less and more volume with the shape and atoms relaxed, at 0 K", "program": "dft", "known_error": "In our tests of r²SCAN on nine mostly stiff crystals without moments, the gap's dE/d ln V was on average 1.0 eV from the measured one and its dE/dP 7 meV per GPa, though a soft crystal's error per GPa can be many times that."}, "notes": ["The remaining notes are on the crystal's structure and ground state.", "The gap in r²SCAN is typically 20 to 30% too narrow, by our tests."], "values": {"gap_slope_with_pressure_meV_per_GPa": 51.8, "gap_slope_with_log_volume_eV": -4.91, "least_direct_gap_slope_with_log_volume_eV": -4.91, "hydrostatic_bulk_modulus_GPa": 94.8}, "structure": {"cell": {"a": 6.84, "b": 5.637, "c": 8.822, "beta": 109.45}, "sites": [["Na", "2e", 0.2285, 0.25, 0.0042], ["Ba", "2e", 0.206, 0.25, 0.5343], ["Sc", "2e", 0.8001, 0.25, 0.7335], ["Si", "2e", 0.5522, 0.25, 0.3193], ["Si", "2e", 0.8584, 0.25, 0.1562], ["O", "2e", 0.6129, 0.25, 0.1515], ["O", "2e", 0.763, 0.25, 0.4752], ["O", "2e", 0.8645, 0.25, 0.9757], ["O", "4f", 0.036, 0.5092, 0.7489], ["O", "4f", 0.4183, 0.0139, 0.3146]], "relaxed_in": "r²SCAN", "starting_structure": "a measured one from the Crystallography Open Database"}, "ground_state": {"method": "r²SCAN", "program": "dft", "energy_above_hull_meV_per_atom": 0, "band_gap_eV": 5.37, "magnetic_order": "none"}, "notes_on_the_results": {"notes": ["With 2% less and more volume (steps of 0.02 in ln V), and the shape and atoms relaxed, the pressure changes by +2.00 and −1.79 GPa, which is a bulk modulus of 94.8 GPa. Each 1% of volume changes a by 0.41%, b by 0.20% and c by 0.36%, and the angles too.", "The r²SCAN gap changes by +99 meV when squeezed and by −97 meV when stretched, so dE/d ln V is −4.91 eV and dE/dP is 51.8 meV per GPa.", "The gap stays direct, so the least direct gap has nearly the same slope."]}, "run_times": {"this_property": ["r²SCAN relaxation in a fixed cell, 7 runs (24 atoms, 120 k-points): from 19 s (2 steps) to 41 s (6 steps) on 16 vCPUs (AMD EPYC), summing to 3.4 min.", "r²SCAN single point with band energies, 3 runs (24 atoms, 36 k-points): from 9 s (bands at 49 k-points) to 13 s (bands at 59 k-points) on 16 vCPUs (AMD EPYC), summing to 35 s.", "Together these used 63 vCPU-minutes."]}}